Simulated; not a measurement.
{"formula": "BiSiSe3", "space_group": "R-3", "property": "point defect", "of": {"defect": "N on Se's site"}, "method": {"name": "r²SCAN+rVV10 supercell at one k-point, searched from several starting structures in PBEsol, corrected for its size, and set against HSE06's band edges", "program": "VASP 6.6.1, with our DFT code for the band edges and the permittivity, and pydefect 0.10.1 for the correction", "known_error": "Twenty-four acceptors' levels were 0.26 eV from measured ones on average, and mostly too deep; formation energies were 0.5 eV off for Schottky and Frenkel pairs, nearly all in halides, and a like calculation of neutral oxygen vacancies was 0.8 eV off."}, "notes": ["Charges from +1 to −1 were calculated, in a supercell of 50 atoms whose images lie 10.4 Å apart. There, at one mean-value k-point, away from Γ, VASP relaxed ten defect structures with PBEsol, and then, with r²SCAN+rVV10, the best at each charge that the defect held. A relaxation stops, often at its first step in the second functional, once it is predicted to gain under 4 meV more in the first or 8 meV in the second, and that gain is counted. One that runs out of steps may have up to 50 meV left. The size correction (after Kumagai and Oba) uses a static permittivity of 7 to 29 by axis.", "N₂ is taken as no richer than at 1000 K and 1 bar, and all else is at 0 K.", "Only the nearest neighbours are listed, so longer bonds may be left out.", "The remaining notes are on the crystal's structure and ground state.", "The ground state's two gaps alone don't show whether spin–orbit coupling has inverted the bands.", "Without spin–orbit coupling, the gap in r²SCAN+rVV10 of a compound of Pb, Bi or Po can be far wider than the real one, as it is in PbTe and Bi₂Te₃.", "With spin–orbit coupling a gap in r²SCAN+rVV10 is usually too narrow, unless the bands are inverted, so it needn't be nearer the real one than the gap without."], "caution": "Some of these results are doubtful; see the notes after them.", "structure": {"cell": {"a": 6.797, "c": 20.546}, "sites": [["Bi", "6c", 0, 0, 0.1671], ["Si", "6c", 0, 0, 0.4442], ["Se", "18f", 0.0018, 0.3207, 0.5908]], "relaxed_in": "r²SCAN+rVV10", "starting_structure": "a guess, made by putting other elements into another crystal's structure, and relaxing or resizing it with learned potentials"}, "values": {"host_band_gap_eV": 1.3, "stable_charges": [0, -1], "transition_levels": [{"charges": "0/-1", "above_valence_band_eV": 0.02, "below_conduction_band_eV": 1.28, "kind": "shallow acceptor"}], "formation_energy_with_fermi_level_at_valence_band_top_eV": {"0": 3.38, "-1": 3.4}, "formation_energy_with_fermi_level_in_mid_gap_eV": 2.75, "growth_for_these_energies": {"favours_the_defect": "most", "chemical_potentials_from_elements_at_0_K_eV": {"N": -1.88, "Se": -0.44}, "in_equilibrium_with": ["solid Bi₂Se₃ from the Materials Project", "solid SiSe₂ (structure by analogy)", "solid Si₃N₄ from the Materials Project"]}}, "ground_state": {"method": "r²SCAN+rVV10", "program": "our DFT code", "energy_above_hull_meV_per_atom": 0, "magnetic_order": "none"}, "notes_on_the_results": {"notes": ["Aligned by the mean electrostatic potential, HSE06's valence-band top lies 0.16 eV below r²SCAN+rVV10's, and its conduction-band bottom 0.10 eV above r²SCAN+rVV10's, whose gap is 1.04 eV with the supercell's settings. These values leave out spin–orbit coupling, which narrows the ground state's gap by 0.52 eV. Unless it is said below, a deep level stays put while those edges move, so its depth changes by that edge's shift.", "The level (0/−1) is shallow: no deeper state of its hole was found by a search that began in PBEsol, and a hydrogen-like model with a calculated band mass of 0.54 free-electron masses binds it by roughly 0.022 eV.", "At a charge of −1, it has 1 Si at 1.72 Å, where Se had 1 Si at 2.29 Å, and lies 0.8 Å off the site.", "With the Fermi level at the valence-band top, the formation energy is 4.92 eV at a charge of +1. By these runs that charge is never stable, and in a larger cell the defect may not keep it."]}, "run_times": {"this_property": ["Our DFT code, r²SCAN single point, 2 runs (10 atoms): 10 s (50 k-points) and 22 s (196 k-points) on 4 vCPUs (Intel Xeon).", "Our DFT code, r²SCAN single point with band energies, 2 runs (10 atoms, 50 k-points): 9 s (bands at 3 k-points) and 19 s (bands at 36 k-points) on 4 vCPUs.", "Our DFT code, HSE06 single point with band energies (10 atoms, 4×4×4 k-mesh, bands at 1 k-point): 2.0 min on 16 vCPUs (Intel Xeon).", "Our DFT code, r²SCAN single point with band energies (10 atoms, 81 k-points, bands at 4 k-points): 10 s on 4 vCPUs (Intel Xeon).", "Our DFT code, r²SCAN DFPT Γ-point phonons, permittivity and Born charges with their ground state (10 atoms, 98 k-points, further k-points of its own for the field's response): 97 s on 16 vCPUs (Intel Xeon).", "pydefect, finite-size charge corrections, 9 runs: 2 to 4 s each on 4 vCPUs, summing to 26 s.", "Its runs, timed or not, include those on the perfect crystal, and any on an element, but not those behind its hull of competing phases."]}}